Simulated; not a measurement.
{"formula": "PbAs2O6", "space_group": "P-31m", "property": "point defect", "of": {"defect": "interstitial Pb"}, "method": {"name": "HSE06 supercell at one k-point, with the atoms held where r²SCAN left them after a search in PBEsol, and corrected for its size, with a higher spin's energy counted from its closed shell's by a second code", "program": "VASP 6.6.1, with our DFT code for the band gap and the permittivities, our DFT code for the energy of a higher spin against its closed shell, and pydefect 0.10.1 for the correction", "known_error": "This sort of defect wasn't checked systematically, but donors' levels deeper than 0.1 eV were 0.3 eV from measured ones on average, and anion vacancies' 0.5 eV. None of those checks against measurement had a state whose energy was counted from its closed shell's by a second code, as one is here."}, "notes": ["Charges from +4 to 0 were calculated, in a supercell of 72 atoms whose images lie 9.8 Å apart. There, at one mean-value k-point, away from Γ, VASP relaxed eleven defect structures with PBEsol, and then, with r²SCAN, the best at each charge that the defect held. A relaxation stops, often at its first step in the second functional, once it is predicted to gain under 4 meV more in the first or 8 meV in the second, and that gain is counted. One that runs out of steps may have up to 50 meV left. The size correction (after Kumagai and Oba) uses a static permittivity of 15 to 26 by axis.", "In such a compound of Pb, HSE06's gap may be too wide as well as too narrow, and the levels' depths err with it.", "The remaining notes are on the crystal's structure and ground state.", "The gap in r²SCAN is typically 20 to 30% too narrow, by our tests.", "With spin–orbit coupling a gap in r²SCAN is usually too narrow, so it needn't be nearer the real one than the gap without."], "caution": "Some of these results are doubtful; see the notes after them.", "values": {"host_band_gap_eV": 3.86, "stable_charges": [2, 1, 0], "further_charges_may_be_stable": true, "transition_levels": [{"charges": "+2/+1", "above_valence_band_eV": 3.01, "below_conduction_band_eV": 0.85}, {"charges": "+1/0", "above_valence_band_eV": 3.27, "below_conduction_band_eV": 0.59}]}, "structure": {"cell": {"a": 4.889, "c": 5.528}, "sites": [["Pb", "1a", 0, 0, 0], ["As", "2d", "1/3", "2/3", 0.5], ["O", "6k", 0.3841, 0, 0.3127]], "relaxed_in": "r²SCAN", "starting_structure": "a calculated one from the Materials Project"}, "ground_state": {"method": "r²SCAN", "program": "our DFT code", "energy_above_hull_meV_per_atom": 0, "magnetic_order": "none"}, "notes_on_the_results": {"notes": ["VASP then ran HSE06 on four of the defect's structures and on the perfect cell, with the atoms held. Those are the states that were stable in r²SCAN or might become so, and the hybrid hasn't tested any other charge. The valence-band top is the perfect cell's highest level, moved by r²SCAN's step from its k-point to the true top, and the gap of 3.9 eV is HSE06's by our DFT code. These values leave out spin–orbit coupling, which narrows the ground state's gap by 0.17 eV.", "As the Fermi level rises through the gap, the defect's charge goes from +2 to +1, then 0. (+2/+1) lies 3.01 eV above the valence-band top and 0.85 eV below the conduction-band bottom. (+1/0) lies 3.27 eV above the valence-band top and 0.59 eV below the conduction-band bottom. No negative state was found to be stable in the gap.", "At a charge of +2, it has 6 O at 2.45 Å. At a charge of +1, with one unpaired electron and 64% of the atoms' spin on three Pb, it has 6 O at 2.42 to 2.57 Å. At a charge of 0, with two unpaired electrons and 70% of the atoms' spin on four Pb, it has 6 O at 2.54 to 2.57 Å and 3 Pb at 3.06 Å.", "Where a closed shell's last filled and first empty orbitals lay close in energy and were at least partly localised, our DFT code relaxed it in r²SCAN both without spin and as a triplet. For the charge of +4, where they lay 0.24 eV apart, the triplet puts a hole into the valence band, and so isn't counted as a state of the defect; its total energy is 0.20 eV higher than the closed shell's. For the charge of 0, where they lay 0.51 eV apart, the triplet was then relaxed in VASP too, and there it lies 0.11 eV lower than the closed shell, and so takes its place. So the spin at 0 is unsure in r²SCAN. Our DFT code then ran HSE06 on both spins, each held at its own structure in r²SCAN. The higher spin's energy is VASP's for the closed shell plus our DFT code's difference, and its atoms' spins are our DFT code's, by Hirshfeld's partition. In HSE06 the triplet at +4 puts a carrier into a band. At the closed shell's structure instead, the triplet puts a carrier into a band. In HSE06 the triplet at 0 is 0.04 eV lower than the closed shell, and takes its place. That is too near for HSE06 to settle the spin. No state with opposed spins and no net moment was sought.", "No run was made at a negative charge, since the search stops where PBEsol shows no level of the defect's own for more electrons, so such a state isn't ruled out.", "Each charge's spin was chosen at a k-point that splits degenerate levels, and in PBEsol unless another came close there or a triplet was run as above, so a higher one may be the true one. Only its likeliest places were calculated, so a lower one may have been missed. Only the nearest neighbours are listed, so longer bonds may be left out."]}, "run_times": {"this_property": ["Our DFT code, r²SCAN single point (9 atoms, 81 k-points): 6 s on 4 vCPUs (Intel Xeon).", "Our DFT code, HSE06 single point with band energies (9 atoms, 4×4×4 k-mesh, bands at 1 k-point): 9 s on 16 vCPUs (Intel Xeon).", "Our DFT code, r²SCAN single point with band energies (9 atoms, 6×6×6 k-mesh, bands at 4 k-points): 6 s on 4 vCPUs (Intel Xeon).", "Our DFT code, r²SCAN DFPT Γ-point phonons, permittivity and Born charges with their ground state (9 atoms, 81 k-points, further k-points of its own for the field's response): 8 s on 16 vCPUs (AMD EPYC).", "pydefect, finite-size charge corrections, 19 runs: 2 to 4 s each on 4 vCPUs, summing to 57 s.", "Our DFT code, r²SCAN relaxation of a supercell's atoms, to compare its spins, 4 runs (73 atoms, 1 k-point): from 1.9 min (7 steps) to 13 min (spin-polarised, 8 steps) on 4 vCPUs (Intel Xeon), summing to 21 min.", "Our DFT code, HSE06 single point of a supercell, to compare its spins, 5 runs (73 atoms, 1 k-point): from 2.9 min to 17 min (spin-polarised) on 4 vCPUs (Intel Xeon), summing to 42 min.", "Its runs, timed or not, include those on the perfect crystal, and the semilocal search for the defect's structures."]}}